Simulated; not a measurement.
{"formula": "BaIn2Sn6", "space_group": "Immm", "property": "optical response and colour of a metal", "method": {"name": "r²SCAN", "program": "dft", "known_error": "In our tests on 21 metals, its reflectance near 633 nm missed the measured one by 4 percentage points in the median, but by 19 to 28 in copper, TiN and AuAl₂, and in an earlier test by 38 in VN."}, "notes": ["The spectrum is that of independent particles, without local fields or spin–orbit coupling. The free electrons' damping isn't calculated, but taken as 0.1 eV. The transitions between bands are smeared by 0.1 eV, and their lifetimes, which would smooth peaks and dips, are left out.", "A reflectance is a flat surface's at normal incidence, and the colour is that of its mirror reflection in daylight. They and ε are means over polarisations. The film is free-standing and has that mean ε, and the sunlight is AM1.5G. The sphere is far smaller than the wavelength, and a value for a range is a mean over photon energy.", "The lowest plasmon is taken as the first energy at which ε₁ rises through zero with an ε₂ under 2, or under 5 if that zero is sharp. The strongest peak of energy loss can lie far higher. Over 8 eV ε₁ often grazes zero, so the plasmon can be many eV wide, and another zero could have counted. Its energy hasn't been tested against measurement.", "The remaining notes are on the crystal's structure and ground state.", "r²SCAN puts grey tin, the reference for Sn, about 0.1 eV per atom too far below white tin, the metal (against the real difference in Mehl et al., arXiv:2010.07168). So a metal's formation energy can be about 0.1 eV too high for each Sn atom, as our fit to measured intermetallics also finds, with a wide scatter. That changes its energy above the hull only where elemental Sn is a competing phase."], "values": {"unscreened_plasma_energy_of_free_electrons_eV": 4.33, "least_unscreened_plasma_energy_over_polarisations_eV": 3.12, "polarisation_of_plasmon_and_onset": "along c", "lowest_plasmon_eV": 11.23, "interband_onset_eV": null, "reflectance_percent": {"450 nm": 65, "550 nm": 66, "633 nm": 64, "650 nm": 64}, "permittivity_at_633_nm": {"ε1": -6.2, "ε2": 28}, "interband_ε2": {"0.5 eV": 91, "0.75 eV": 53, "1 eV": 37, "1.25 eV": 31, "1.5 eV": 33, "2 eV": 28, "3 eV": 18, "5 eV": 3.3}, "plasmonic_quality_−ε1/ε2_at_633_nm": 0.22, "colour_CIELAB": {"L*": 85, "a*": -1, "b*": 1, "C*": 1}, "sunlight_absorbed_by_an_opaque_piece_percent": 34, "daylight_through_a_10_nm_film_percent": 16, "width_of_hyperbolic_range_eV": 0.0, "absorption_of_a_small_sphere_in_water_um2_per_um3": {"400 to 700 nm": 10, "700 to 1350 nm": 3.6}, "mean_interband_ε2_from_800_to_2500_nm": 44}, "structure": {"cell": {"a": 4.8, "b": 7.871, "c": 15.32}, "sites": [["Ba", "2a", 0, 0, 0], ["In", "4j", 0.5, 0, 0.391], ["Sn", "4h", 0, 0.1826, 0.5], ["Sn", "8l", 0, 0.3077, 0.3007]], "relaxed_in": "r²SCAN", "starting_structure": "a calculated one from the Alexandria database"}, "ground_state": {"method": "r²SCAN", "program": "dft", "energy_above_hull_meV_per_atom": 158, "magnetic_order": "none"}, "notes_on_the_results": {"notes": ["The free electrons' plasma energy is 4.33 eV (4.0 along a, 3.1 along b and 5.5 along c). The plasmon is given for light polarised along c, where the crystal conducts best. With the transitions between bands, the lowest plasmon lies at 11.23 eV, where that polarisation's ε₁ rises through zero and ε₂, with the free electrons' part, is 0.29.", "For light polarised along c, the ε₂ of the transitions between bands is already over 1 at 0.3 eV, the lowest energy that is looked at, so no onset is given. A clear window, in which it stays under 1 just above the plasmon, is looked for only where the plasmon lies under 5 eV.", "At 633 nm, by axis, ε is 0.64 + 29i along a, 5.8 + 29i along b and −25 + 27i along c. Depending on the polarisation, it reflects 59% along a, 57% along b and 77% along c, a contrast of 21 points by the unrounded values.", "The absorption of a small sphere of it in water has no strong, clear peak between 0.5 and 5 eV, but rises to 102 μm² per μm³ by 5 eV. The sphere's plasmon needs ε₁ near −3.5 and a small ε₂.", "From 0.47 eV to 2.23 eV, ε₁ is negative for one polarisation and positive for another. But to count as hyperbolic it has to be larger in size than ε₂ in both, and no such range is 0.05 eV wide. Within that stretch it comes nearest at 1.24 eV, where ε is 7.6 + 31i along a, 15 + 29i along b and −32 + 37i along c."]}, "run_times": {"this_property": ["r²SCAN single point with independent-particle optics (9 atoms, 192 k-points, 96-point k-mesh for the optics, 144 bands, k·p interpolation between the k-points): 3.2 min on 4 vCPUs (Intel Xeon)."]}}